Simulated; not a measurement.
{"formula": "MoCoNi2", "space_group": "Cmcm", "property": "magnetic ground state among collinear orders", "method": {"name": "r²SCAN", "program": "dft", "known_error": "On metals of V to Ni other than oxides and halides in our tests, it told rightly whether a magnet has a net moment or is an antiferromagnet in 82 of 96, made strong magnets' net moments 14% too large on average, and gave moments to 13 of 22 that have no magnetic order. Its competing phases and elements may have used any of our builds. Put on one zero, their energies agreed within 0.13 meV per atom in nine of ten, but about one magnetic run in fifty ended in another state."}, "notes": ["The moments are spins alone, and a site's is that within a sphere whose radius is about 0.4 of its atom's shortest bond.", "r²SCAN puts the magnetic metals Cr, Fe and Co too low in energy beside many of their compounds, so one that has been made can seem unstable, most of all where that element is among its competing phases.", "Plain r²SCAN's moments in the antiferromagnetic metals that we tested were about right where the measured ones are large, but 1 to 2 μB too high where those are about 2 μB or less. Plain r²SCAN also gives moments, small or large, to many metals that have no magnetic order."], "caution": "Some of these results are doubtful; see the notes after them.", "values": {"magnetic_order": "antiferromagnetic", "kind_of_order_is_decided_in_this_method": true, "net_moment_μB_per_formula_unit": 0.0, "site_moments_μB": {"Mo": [0.09, -0.09], "Co": [1.42, -1.42], "Ni": [0.14, -0.14]}, "list_of_orders": [{"order": "the ground state's order (spins opposed in all of the Co–Co pairs at 3.55 Å, none at 3.63 Å and none at 4.98 Å)", "energy_meV_per_magnetic_atom": -64}, {"order": "spins opposed in all of the Co–Co pairs at 3.55 Å, all at 3.63 Å and none at 4.98 Å", "energy_meV_per_magnetic_atom": -45}, {"order": "spins opposed in half of the Co–Co pairs at 3.55 Å, all at 3.63 Å and all at 4.98 Å", "energy_meV_per_magnetic_atom": -28}, {"order": "spins opposed in half of the Co–Co pairs at 3.55 Å, half at 3.63 Å and none at 4.98 Å", "energy_meV_per_magnetic_atom": -27}, {"order": "parallel spins (0.7 μB on Co)", "energy_meV_per_magnetic_atom": 0}]}, "structure": {"cell": {"a": 5.007, "b": 8.899, "c": 4.163}, "sites": [["Mo", "4c", 0, 0.173, 0.25], ["Co", "4c", 0, 0.6679, 0.25], ["Ni", "8g", 0.2469, 0.4222, 0.25]], "relaxed_in": "r²SCAN", "starting_structure": "a calculated one from the Alexandria database"}, "ground_state": {"method": "r²SCAN", "program": "dft", "energy_above_hull_meV_per_atom": 71}, "notes_on_the_results": {"notes": ["By their coarse meshes of k-points, the list's energies can be several meV off.", "Spins are opposed in all of the Co–Co pairs at 3.57 Å and in none at 3.64 Å. The spins form alternating (100) layers, 2.5 Å apart.", "This is the lowest state found from 11 collinear starts. The list's distances and energies, per Co, are from rougher runs with fewer k-points, on the structure relaxed from parallel spins. With the two compared states relaxed and with the full k-points, this state lies 69 meV per Co below parallel spins. The list leaves out further states, from −22 up."]}}